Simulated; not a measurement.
{"formula": "ScTi2GaC", "space_group": "P4/mmm", "property": "plasma frequency and Fermi velocity", "method": {"name": "r²SCAN", "program": "The DFT code and BoltzTraP2 26.3.1", "known_error": "In our tests on 28 metals, its plasma frequencies missed the measured ones by 13% in the median and were mostly too high, most of all in the magnets Fe and FeSn, at 1.7 and 2.6 times the measured."}, "notes": ["BoltzTraP2 interpolated the bands from 250 irreducible k-points. The sums over the Fermi surface are at 300 K, without spin–orbit coupling. The plasma frequency is Drude's, unscreened. All electrons are taken to have one mean free path λ, which isn't calculated. Correlations that make electrons heavier are left out."], "structure": {"cell": {"a": 4.181, "c": 4.386}, "sites": [["Sc", "1a", 0, 0, 0], ["Ti", "2e", 0, 0.5, 0.5], ["Ga", "1c", 0.5, 0.5, 0], ["C", "1b", 0, 0, 0.5]], "relaxed_in": "r²SCAN", "starting_structure": "a calculated one from the Alexandria database"}, "values": {"plasma_frequency_eV": 3.4, "rms_fermi_velocity_1e5_m_per_s": 3.47, "resistivity_times_mean_free_path_1e-16_ohm_m2": 14.9, "lowest_plasma_frequency_eV": 3.31, "highest_plasma_frequency_eV": 3.57, "resistivity_times_mean_free_path_along_best_axis_1e-16_ohm_m2": 14.1, "resistivity_times_mean_free_path_along_worst_axis_1e-16_ohm_m2": 15.4}, "ground_state": {"method": "r²SCAN", "program": "dft", "energy_above_hull_meV_per_atom": 72, "magnetic_order": "none"}, "notes_on_the_results": {"notes": ["The plasma frequency is 3.31 eV in the ab plane and 3.57 along c, with a root mean square of 3.40. On their own k-mesh, these sums have 0.56 states per eV and atom at the Fermi level.", "The resistivity times λ is 15.4 × 10⁻¹⁶ Ω m² in the ab plane and 14.1 along c, with a harmonic mean of 14.9."]}, "run_times": {"this_property": ["r²SCAN single point with band energies, 3 runs (5 atoms, 588 k-points): from 9 s (bands at 250 k-points) to 15 s (bands at 320 k-points) on 4 vCPUs (AMD EPYC), summing to 34 s.", "BoltzTraP2, band interpolation and Boltzmann transport, 2 runs (5 atoms, 3 bands): 3 s (100 irreducible k-points) and 3 s (250 irreducible k-points) on 4 vCPUs (AMD EPYC).", "Together these used 2.7 vCPU-minutes."]}}